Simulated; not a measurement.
{"formula": "MoCoP", "space_group": "P-62m", "property": "magnetic ground state among collinear orders", "method": {"name": "r²SCAN", "program": "dft", "known_error": "On metals of V to Ni other than oxides and halides in our tests, it told rightly whether a magnet has a net moment or is an antiferromagnet in 82 of 96, made strong magnets' net moments 14% too large on average, and gave moments to 13 of 22 that have no magnetic order. Its competing phases and elements may have used any of our builds. Put on one zero, their energies agreed within 0.13 meV per atom in nine of ten, but about one magnetic run in fifty ended in another state."}, "notes": ["The moments are spins alone, and a site's is that within a sphere whose radius is about 0.4 of its atom's shortest bond.", "Moments that are too large can reverse the polarisation's sign, as they do in iron.", "r²SCAN puts the magnetic metals Cr, Fe and Co too low in energy beside many of their compounds, so one that has been made can seem unstable, most of all where that element is among its competing phases.", "In our tests r²SCAN made most magnetic metals' net moments too large, a few by over half. A weak moment can be several times too large, and even a large one may not be real."], "caution": "Some of these results are doubtful; see the notes after them.", "structure": {"cell": {"a": 5.759, "c": 3.749}, "sites": [["Mo", "3f", 0.4092, 0, 0], ["Co", "3g", 0.7438, 0, 0.5], ["P", "1a", 0, 0, 0], ["P", "2d", "1/3", "2/3", 0.5]], "relaxed_in": "r²SCAN", "starting_structure": "a calculated one from the Alexandria database"}, "values": {"magnetic_order": "ferromagnetic", "kind_of_order_is_decided_in_this_method": false, "net_moment_μB_per_formula_unit": 0.2, "magnetisation_T": 0.064, "site_moments_μB": {"Co": 0.23}, "spin_polarisation_at_fermi_level_percent": -21, "list_of_orders": [{"order": "parallel spins", "energy_meV_per_magnetic_atom": 0}, {"order": "spins opposed in 2/3 of the Co–Co pairs at 3.77 Å", "energy_meV_per_magnetic_atom": 0.5}, {"order": "no moments", "energy_meV_per_magnetic_atom": 1.0}]}, "ground_state": {"method": "r²SCAN", "program": "dft", "energy_above_hull_meV_per_atom": 7}, "notes_on_the_results": {"notes": ["By their coarse meshes of k-points, the list's energies can be several meV off.", "The polarisation is averaged over about 0.1 eV, and is negative since it favours the minority spin.", "The crystal lies 7 meV per atom above another structure of this formula, one from the Materials Project in space group Pnma.", "The magnetic order is undecided, since the lowest states are too close to rank with confidence. The values are for one of them. DFT often gives a metal weak moments that the real one lacks, so this one's may not be real.", "This is the lowest state found from seven collinear starts. The list's distances and energies, per Co, are from rougher runs with fewer k-points, on the structure relaxed from parallel spins. With the full k-points, and relaxed only where that promised a gain, the best other state lies 1.1 meV per Co higher."]}}